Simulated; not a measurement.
{"formula": "Na2AcNpCl8", "space_group": "P2/m", "property": "refractive index and optical absorption", "method": {"name": "r²SCAN+rVV10 by independent particles, moved to HSE06's gap, without excitons, local fields, phonons or spin–orbit coupling", "program": "dft", "known_error": "We have no test on magnets, and in our tests on 54 other crystals with direct gaps over 1.2 eV, it missed the refractive index measured below the gap by 3% on average."}, "notes": ["In a magnet one shift for all transitions is crude, and those within an ion's own shell, which colour many such crystals, are missing. With Np, spin–orbit coupling could lower the edge by anything from almost nothing to about 1.2 eV, and no value from this spectrum is corrected for that. If p, d or f levels of Np form a band edge, spin–orbit coupling mixes them, which can brighten a weak or forbidden transition, though not one that parity forbids, and can shrink the spread between polarisations. r²SCAN+rVV10 misplaces the f levels of Np, so the transitions from or to them are unreliable.", "Spin–orbit coupling, which is left out, splits a partly filled f shell, and may change the gap and this spectrum markedly.", "The onsets share the error of HSE06's gap. We have no test on such magnets, and in our tests on four magnetic dioxides of actinides HSE06 missed the measured gap by 0.3 eV on average.", "Coordinates of k are in the reciprocal axes of the conventional cell.", "The remaining notes are on the crystal's structure and ground state.", "A partly filled 5f shell has several states in r²SCAN, and a calculation can end in one that is up to 0.1 eV per atom above the lowest, with another gap and another ranking of the magnetic orders.", "The ground state's moments on neptunium are the spins alone, without the orbital moments that spin–orbit coupling brings. The real moments on neptunium, and their order, may be quite different, or they may vanish.", "r²SCAN puts the filled 5f levels of neptunium too high and the empty ones too low, so the real gap may be much wider than r²SCAN's, as it was by 1.5 to 2 eV in our tests of three dioxides.", "With spin–orbit coupling a gap in r²SCAN+rVV10 is usually too narrow, so it needn't be nearer the real one than the gap without.", "r²SCAN+rVV10 can choose the wrong magnetic order, or give one to a crystal that really has none."], "caution": "Some of these results are doubtful; see the notes after them.", "structure": {"cell": {"a": 6.839, "b": 9.617, "c": 4.82, "beta": 89.79}, "sites": [["Na", "2i", 0, 0.2586, 0], ["Ac", "1g", 0.5, 0, 0.5], ["Np", "1h", 0.5, 0.5, 0.5], ["Cl", "2m", 0.2464, 0, 0.0003], ["Cl", "2n", 0.2619, 0.5, 0.0032], ["Cl", "4o", 0.2548, 0.2583, 0.4983]], "relaxed_in": "r²SCAN+rVV10", "starting_structure": "a calculated one from the Alexandria database"}, "values": {"refractive_index_at_long_wavelengths": 1.73, "electronic_permittivity": 3.0, "refractive_index_at_589_nm": 1.76, "refractive_index_at_589_nm_by_polarisation": {"at 10° from a": 1.74, "at 10° from c": 1.76, "along b": 1.76}, "birefringence_at_long_wavelengths": 0.016, "birefringence_at_589_nm": 0.019, "abbe_number": 46, "onset_of_direct_absorption_at_1_per_μm_eV": 4.69, "onset_above_band_gap_eV": 1.0, "onset_of_direct_absorption_at_10_per_μm_eV": 5.29, "direct_absorption_at_589_nm_per_μm": 0, "efficiency_of_an_ideal_solar_cell_0.5_μm_thick_by_direct_absorption_percent": 0.0}, "ground_state": {"method": "r²SCAN+rVV10", "program": "dft", "energy_above_hull_meV_per_atom": 60, "magnetic_order": "ferromagnetic", "kind_of_order_is_decided_in_this_method": false}, "notes_on_the_results": {"notes": ["Every transition is moved up by 1.88 eV, which makes the least direct gap 3.79 eV, as in HSE06. The band gap in HSE06 is 3.69 eV, and without phonons nothing is absorbed between the two.", "The transition across r²SCAN+rVV10's least direct gap, at the zone-boundary point k = (0, 0.5, 0), is forbidden or nearly so: its Kane energy 2|p|²/m is under 0.01 eV. No transition at that point up to 3.0 eV higher has a mean Kane energy of 1 eV.", "Direct absorption that is under 1 per μm, but can still matter in a thick piece, begins at the least direct gap of 3.79 eV.", "Some polarisation reaches 1 per μm at 3.99 eV, but from 4.14 to 4.49 eV none does, and only at 5.01 eV do they all. The first polarisation lies nearly perpendicular to the ab plane and the last at 38° from a, 45° apart. In between, the strongest absorption falls back to 0.17 per μm, at 4.30 eV.", "Up to 11 eV, the mean ε₂, smoothed by 0.1 eV, has peaks of 0.64 at 5.3 eV and 5.3 at 10.1 eV.", "A weaker band lies below the main absorption, and the onset at 1 per μm may be either's.", "The remaining notes are on the crystal's structure and ground state.", "The crystal's relaxation moved far from the starting structure.", "The crystal's structure is within 0.1 Å of space group Pmmm.", "The magnetic order is undecided, since the lowest states are too close to rank with confidence."]}, "run_times": {"this_property": ["HSE06 single point with band energies, 2 runs (12 atoms, 24 k-points, bands at 5 k-points, spin-polarised): 3.9 to 11 min each on 32 vCPUs (Intel Xeon).", "PBEsol+U single point, 3 runs (12 atoms, 12 k-points, spin-polarised): 14 to 90 s each on 4 vCPUs (Intel Xeon), summing to 2.1 min.", "PBEsol+U search for the lowest filling of the orbitals (12 atoms, 12 k-points, spin-polarised, light settings): 62 s on 4 vCPUs (Intel Xeon).", "r²SCAN+rVV10 single point with independent-particle optics, 2 runs (12 atoms, 192 k-points, spin-polarised): 4.5 min (1 k-point for the optics, 46 empty bands) and 14 min (82 empty bands, k·p interpolation between the k-points) on 16 vCPUs (Intel Xeon).", "Together these used 13 vCPU-hours."]}}